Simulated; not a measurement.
{"formula": "MnRhAl2", "space_group": "P4/mmm", "property": "plasma frequency and Fermi velocity", "method": {"name": "r²SCAN", "program": "The DFT code and BoltzTraP2 26.3.1", "known_error": "In our tests on 28 metals, its plasma frequencies missed the measured ones by 13% in the median and were mostly too high, most of all in the magnets Fe and FeSn, at 1.7 and 2.6 times the measured."}, "notes": ["BoltzTraP2 interpolated the bands from 770 irreducible k-points. The sums over the Fermi surface are at 300 K, without spin–orbit coupling, averaged over magnetic domains. The plasma frequency is Drude's, unscreened. All electrons are taken to have one mean free path λ, which isn't calculated. Correlations that make electrons heavier are left out.", "These are the figures of the magnetic order that is given, and can change much with that order.", "The remaining notes are on the crystal's structure and ground state.", "r²SCAN can give a metal moments that are too large, or that the real one lacks, and can choose the wrong order."], "structure": {"cell": {"a": 4.045, "c": 3.309}, "sites": [["Mn", "1a", 0, 0, 0], ["Rh", "1c", 0.5, 0.5, 0], ["Al", "2e", 0, 0.5, 0.5]], "relaxed_in": "r²SCAN", "starting_structure": "a calculated one from the Alexandria database"}, "values": {"plasma_frequency_eV": 3.92, "rms_fermi_velocity_1e5_m_per_s": 4.7, "resistivity_times_mean_free_path_1e-16_ohm_m2": 15.3, "lowest_plasma_frequency_eV": 3.12, "highest_plasma_frequency_eV": 5.15, "resistivity_times_mean_free_path_along_best_axis_1e-16_ohm_m2": 8.68, "resistivity_times_mean_free_path_along_worst_axis_1e-16_ohm_m2": 24.9}, "ground_state": {"method": "r²SCAN", "program": "dft", "energy_above_hull_meV_per_atom": 68, "magnetic_order": "antiferromagnetic"}, "notes_on_the_results": {"notes": ["The plasma frequency is 3.12 eV in the ab plane and 5.15 along c, with a root mean square of 3.92. On their own k-mesh, these sums have 0.36 states per eV and atom at the Fermi level.", "The resistivity times λ is 24.9 × 10⁻¹⁶ Ω m² in the ab plane and 8.68 along c, with a harmonic mean of 15.3."]}, "run_times": {"this_property": ["r²SCAN single point with band energies, 5 runs (8 atoms, 792 k-points, spin-polarised): from 8 s (bands at 130 k-points) to 25 s (bands at 770 k-points) on 16 vCPUs, summing to 86 s.", "BoltzTraP2, band interpolation and Boltzmann transport, 3 runs (8 atoms, 10 bands): from 6 s (130 irreducible k-points) to 10 s (318 irreducible k-points) on 4 vCPUs (Intel Xeon), summing to 24 s.", "Together these used 25 vCPU-minutes."]}}